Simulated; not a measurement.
{"formula": "Ca3LaTe4", "space_group": "I4/mmm", "property": "orbital make-up of the electronic states", "method": {"name": "r²SCAN+rVV10, with Löwdin's projections of the states", "program": "our DFT code", "known_error": "In our tests on 61 crystals, our DFT code and VASP agreed within 0.05 eV on a centre and 1 point on a share nine times in ten, but another choice of orbitals often changes a share by 10 to 60% of itself, and typically moves a centre by 0.1 eV, or by 0.3 for an early metal's d and 0.7 for a metal's p."}, "notes": ["Our DFT code projects the states on free atoms' orbitals, made orthogonal by Löwdin's method, and our own script averages over energy, so counts and shares are approximate.", "A shell's centre is the mean energy of the middle 80% of its filled states, over all its element's atoms, and its marks are the means around their 10% and 90% points. Its count includes its share of the bonds, so a formally empty shell has one too.", "Energies are from the Fermi level, and states are counted down to −12 eV, or −17 for La 5d, Te 5s and Te 5p. A shell may have gaps between its marks, so its centre is a mean and needn't be a level. Weight in a distant band can pull a mark far out, and the centre too.", "Densities of states are of both spins, and are converged to about 5%, except beside narrow peaks and in dips. Those at the Fermi level are averaged over about 0.1 eV, so beside a steep edge they take in its tail.", "The rest of the states lies in shells that aren't named, such as most elements' outer s, or in no orbital, as between the atoms. Most metals' empty p shells aren't projected on, so their neighbours' counts and shares take in part of that weight.", "The empty d shell of Ca is projected on for the shares, and not for the counts.", "The d shells of Ca and La are wide enough to take in part of the neighbours' states, so their weight in the filled states and at the Fermi level can be too high.", "The f shell of La is empty in the free atom, so its count is mixed in from other states, and its weight in the filled states and at the Fermi level depends much on the projection.", "These states are calculated without spin–orbit coupling, which would split Te 5p."], "values": {"filled_shells": {"La 5d": {"electrons_per_atom": 2.3, "centre_eV": null, "lower_mark_eV": null, "upper_mark_eV": -0.2}, "La 4f": {"electrons_per_atom": 0.2, "centre_eV": -2.92, "lower_mark_eV": -4.2, "upper_mark_eV": -0.2}, "Te 5s": {"electrons_per_atom": 1.8, "centre_eV": -12.26, "lower_mark_eV": -12.6, "upper_mark_eV": -12.1}, "Te 5p": {"electrons_per_atom": 5.1, "centre_eV": -3.87, "lower_mark_eV": -5.0, "upper_mark_eV": -3.0}}, "states_at_the_fermi_level_per_eV_per_atom": 0.29, "mean_states_per_eV_per_atom_in_ranges_from_the_fermi_level": {"−1.5 to 0 eV": 0.083, "−0.3 to 0 eV": 0.24, "0 to 0.3 eV": 0.38, "0 to 1.5 eV": 1.52}, "shares_at_the_fermi_level_percent": {"La 5d": 45, "Ca 3d": 36, "La 4f": 6, "Te 5p": 6, "the rest": 7}, "states_at_the_fermi_level_per_eV_per_atom_of_its_element": {"Ca 3d": 0.28, "La 5d": 1.04, "La 4f": 0.13, "Te 5s": 0.001, "Te 5p": 0.033}}, "structure": {"cell": {"a": 6.372, "c": 12.751}, "sites": [["Ca", "2a", 0, 0, 0], ["Ca", "4d", 0, 0.5, 0.25], ["La", "2b", 0, 0, 0.5], ["Te", "4c", 0, 0.5, 0], ["Te", "4e", 0, 0, 0.2462]], "relaxed_in": "r²SCAN+rVV10", "starting_structure": "a calculated one from the Alexandria database"}, "ground_state": {"method": "r²SCAN+rVV10", "program": "our DFT code", "energy_above_hull_meV_per_atom": 36, "magnetic_order": "none"}, "notes_on_the_results": {"notes": ["Part of La 5d lies far down, among the s bands, which pull its lower mark down to −9.6 eV, and can pull its centre too, which comes out at −3.63 eV, so neither is given as a value.", "Within 1.5 eV of the Fermi level the density of states, per eV and atom and averaged over about 0.1 eV, is highest (4.11) at +1.15 eV. It stays above half of that from +0.93 to +1.38 eV. Unaveraged, it is under 0.002, as in a gap or a very light band, from about −2.33 to −0.78 eV."]}, "run_times": {"this_property": ["Our DFT code, r²SCAN+rVV10 single point with density of states, 2 runs (8 atoms, 6×6×6 k-mesh, 12×12×12 k-mesh for the density of states): 19 s each on 16 vCPUs (AMD EPYC).", "Of these, the runs added for the analysis of the shells (methods run: r²SCAN+rVV10) used 5.1 vCPU-minutes.", "Of these, the runs added for the analysis of the Fermi level (methods run: r²SCAN+rVV10) used 5.1 vCPU-minutes.", "A calculation may also rest on runs that weren't added for it."]}}